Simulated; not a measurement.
{"material": "amorphous Bi₆₆Nb₃₄ oxide", "nominal_atomic_percent": {"Bi": 23.24, "Nb": 11.97, "O": 64.79}, "how_its_cells_were_made": "The learned potential PET-MAD-S 1.6 cooled 6 melts of about 100 atoms (starting temperature 3900 to 4400 K) at 85 to 97 K/ps, with its pressure corrected to DFT's, to 45% of their starting temperature, and then to 300 K in a few ps. VASP, in r²SCAN+rVV10 without spin, then relaxed each glass's atoms and volume at 0 K. Springs kept the hot anions from pairing. So fast a quench leaves more disorder than a real glass has, and the composition may really crystallise or unmix.", "cell": "Number 2 of 6. One cell's values scatter about the glass's.", "atoms_in_the_cell": {"Bi": 22, "Nb": 12, "O": 63}, "structure": {"method": "A learned potential's quench, last relaxed in r²SCAN+rVV10 by our DFT code.", "cubic_cell_side_angstrom": 11.634, "positions_angstrom": {"Bi": [[11.35, 7.92, 5.83], [2.95, 0.67, 9.81], [4.21, 10.19, 0.76], [2.71, 2.28, 4.19], [4.67, 3.48, 11.51], [10.2, 5.47, 8.93], [2.75, 7.42, 7.38], [6.99, 0.94, 11.07], [5.66, 1.4, 5.98], [11.45, 10.17, 8.55], [9.02, 11.37, 5.83], [6.08, 6.22, 9.08], [9.01, 4.52, 5.58], [8.06, 4.74, 0.04], [8.32, 10.89, 2.37], [7.53, 8.89, 10.77], [10.37, 7.2, 2.39], [0.46, 10.7, 3.96], [10.28, 1.45, 10.49], [5.88, 9.67, 5.24], [1.27, 4.42, 1.06], [0.01, 2.16, 6.85]], "Nb": [[6.8, 3.07, 3.12], [7.3, 3.18, 8.27], [1.59, 1.01, 1.29], [11.14, 9.77, 0.38], [0.95, 5.17, 4.33], [3.39, 3.44, 7.86], [1.61, 7.41, 10.95], [10.01, 2.17, 2.79], [5.28, 10.17, 8.67], [2.79, 10.9, 6.5], [8.2, 8.34, 7.17], [4.45, 6.92, 0.86]], "O": [[1.86, 10.89, 8.21], [0.74, 7.95, 7.79], [6.75, 10.9, 9.75], [5.66, 8.44, 0.63], [2.62, 5.97, 0.46], [10.93, 10.22, 6.3], [8.09, 4.91, 8.22], [4.92, 1.34, 11.01], [6.75, 7.25, 7.08], [10.79, 5.78, 4.69], [10.63, 3.96, 7.47], [6.63, 3.14, 1.27], [1.74, 2.52, 8.0], [0.34, 5.79, 2.47], [0.48, 6.07, 10.48], [0.21, 10.91, 1.66], [2.37, 0.24, 2.85], [8.5, 9.25, 5.5], [1.77, 0.62, 5.63], [5.28, 2.36, 4.0], [2.85, 7.43, 9.58], [0.52, 1.62, 11.37], [2.37, 11.36, 0.12], [4.13, 9.35, 7.29], [4.39, 11.26, 5.33], [7.53, 4.58, 3.84], [10.07, 2.97, 4.55], [11.18, 8.7, 3.56], [7.81, 6.65, 10.28], [8.01, 1.73, 3.38], [8.06, 1.66, 8.9], [4.12, 10.38, 10.22], [6.67, 10.1, 7.17], [6.71, 3.73, 10.29], [3.0, 8.4, 0.69], [10.1, 0.09, 4.02], [3.48, 3.33, 9.75], [1.72, 6.54, 5.24], [1.2, 3.56, 5.33], [2.74, 2.47, 1.11], [2.2, 4.33, 3.03], [6.75, 11.06, 0.93], [4.37, 0.19, 8.0], [9.41, 0.79, 1.43], [5.27, 5.84, 11.18], [0.28, 1.97, 2.56], [5.87, 8.41, 9.4], [4.85, 6.22, 2.4], [5.43, 3.12, 7.97], [8.75, 9.01, 8.82], [7.02, 11.33, 4.67], [9.6, 3.57, 1.75], [3.78, 2.52, 6.13], [10.3, 10.84, 10.71], [0.0, 7.9, 0.84], [2.01, 9.5, 5.64], [11.1, 0.82, 8.61], [9.43, 9.25, 1.13], [9.66, 4.07, 10.48], [9.59, 7.08, 6.96], [7.69, 2.85, 6.39], [0.74, 9.18, 10.56], [3.11, 5.17, 7.52]]}}, "density": {"method": "The volume that VASP's r²SCAN+rVV10 gave after the learned potential's quench.", "known_error": "It was 4% from the measured density (root mean square) in 45 oxide glasses and dense films.", "g_per_cm3": 7.09}, "thermal_conductivity": {"method": "Calculated by the harmonic theory of Allen and Feldman, in r²SCAN+rVV10 without spin, by our plane-wave PAW DFT code. That relaxed the cell's atoms again at its volume, to 0.003 eV/Å, and found its force constants by perturbation theory, at 500 eV and Γ. They were interpolated to 4×4×4 wavevectors, with the long-ranged forces of the Born charges. A mode's diffusivity sums its couplings to the others by the heat flux, and we gave that sum's delta function a Gaussian's standard deviation of 0.88 meV, which is four spacings of the lower half of the modes. The modes have Bose–Einstein statistics, and the structure is frozen at every temperature. Anharmonicity, the long free paths of sound waves, any electrons' heat and a film's interfaces are left out.", "known_error": "It usually reads low, and it failed its check on films. For about 55 bulk oxide glasses at room temperature, it gave a median 0.8 of the measured value, and 0.65 to 1.1 for eight in ten. About a quarter of those were measured as diffusivities, which we multiplied by our own heat capacities. For 19 oxide and nitride films the median was 0.8 too, but that range was 0.5 to 1.6, and it predicted the changes between one laboratory's films no better than assuming none. In–Zn and In–Ga–Zn oxides read 0.45 to 0.75, and no oxide of Hf or Zr could be checked. Other temperatures are nearly unchecked, and the cold values can be much lower still, as Si₃N₄'s was at 100 K.", "cautions": ["Some of these results are doubtful; see the notes after them."], "at_300_k_w_per_m_k": 0.561, "along_x_y_and_z_at_300_k_w_per_m_k": [0.557, 0.555, 0.569], "by_temperature_w_per_m_k": {"100 K": 0.308, "150 K": 0.404, "200 K": 0.474, "250 K": 0.524, "300 K": 0.561, "400 K": 0.606, "500 K": 0.632, "600 K": 0.647}, "notes_on_the_results": {"cautions": ["In this cell, some interpolated modes away from Γ are imaginary, and are left out."]}}, "dielectric_response": {"method": "Perturbation theory in r²SCAN+rVV10 by our DFT code, on a shifted 2×2×2 mesh, with the ions' part from the harmonic modes at Γ. One soft mode can dominate that part in a cell.", "known_error": "These weren't themselves checked against measurements. In 356 oxide cells both constants were a median 2% above those of a method in VASP, whose static constant erred by about 25% against measured oxides. That one was 1.6 to 1.8 times too high for five of nine films with much La or Zr, and only 0.4 to 0.6 of the four highest measured constants, those of Nb₂O₅, SrTa₂O₆, LaLuO₃ and a bismuth borate.", "electronic_dielectric_constant": 4.97, "static_dielectric_constant": 40.5, "mean_born_charges_e": {"Bi": 4.36, "Nb": 5.59, "O": -2.59}}, "run_times": ["r²SCAN+rVV10 relaxation, perturbation theory with a field and Allen–Feldman sums in our DFT code (97 atoms): 760 s on 16 vCPUs (Intel Xeon)."]}